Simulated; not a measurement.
{"formula": "ScFeRh2Sb2", "space_group": "Pmn2_1", "property": "magnetocrystalline anisotropy and orbital moments", "method": {"name": "r²SCAN with spin–orbit coupling, in the projected form, by second variation, summed by tetrahedra, without the spins' canting", "program": "dft", "known_error": "On 20 ferromagnetic metals in our tests, given their measured structures and orders, it had the measured easy direction for 16 and the anisotropy constant within a factor of two for 10, but another order can reverse its sign. r²SCAN has no unique form for spins that can tilt. On 60 random magnets with small cells, in the DFT code but with smearing, older PAW data and coarser k-meshes, the spin–orbit part in its multicollinear form, which we trust less, differed from the projected form's by a median of 21%, and had the other sign for 6."}, "notes": ["The anisotropy field is 2K/M, the magnetic hardness is √(K/μ₀M²), and the bound on the energy product is for a coercivity as large as that field.", "The anisotropy is for 0 K, and includes the dipolar energy. We haven't tested the orbital moments against measurements.", "An element's sites are numbered as they come in the structure.", "The remaining notes are on the crystal's structure and ground state.", "r²SCAN puts the magnetic metals Cr, Fe and Co too low in energy beside many of their compounds, so one that has been made can seem unstable, most of all where that element is among its competing phases.", "r²SCAN can give a metal moments that are too large, or that the real one lacks, and can choose the wrong order."], "structure": {"cell": {"a": 4.394, "b": 8.581, "c": 6.176}, "sites": [["Sc", "2a", 0, 0.1244, 0], ["Fe", "2a", 0, 0.621, 0.0096], ["Rh", "2a", 0, 0.387, 0.2695], ["Rh", "2a", 0, 0.8598, 0.2467], ["Sb", "2a", 0, 0.1263, 0.4985], ["Sb", "2a", 0, 0.6262, 0.5295]], "relaxed_in": "r²SCAN", "starting_structure": "a calculated one from the Open Quantum Materials Database"}, "values": {"anisotropy_constant_MJ_per_m3": 0.43, "anisotropy_energy_meV_per_magnetic_atom": 0.31, "easy_axis": "a", "hard_axis": "b", "direction_is_clear_of_the_k_point_error": true, "anisotropy_field_T": 3.6, "magnetic_hardness_parameter": 2.41, "bound_on_the_energy_product_kJ_per_m3": 19, "spin_magnetisation_T": 0.31, "orbital_moments_μB": {"spins along a": {"Sc": -0.007, "Fe": 0.082, "Rh1": -0.001, "Sb1": 0.003, "Sb2": 0.005}, "spins along c": {"Sc": -0.007, "Fe": 0.076, "Rh1": 0.004, "Sb1": 0.002, "Sb2": 0.005}}}, "ground_state": {"method": "r²SCAN", "program": "dft", "energy_above_hull_meV_per_atom": 48, "magnetic_order": "ferromagnetic"}, "notes_on_the_results": {"notes": ["Spin–orbit coupling is added to the collinear state by second variation. In r²SCAN the spin moments within atomic spheres are Sc −0.08, Fe 3.25, Rh1 0.19, Sb1 −0.04, Sb2 −0.03 μB.", "The easiest direction is a. Spins along c cost 0.314 meV per magnetic atom more, and along b, the hardest, 0.353. The barrier between the first two is K = 0.43 MJ/m³, to within about 0.06 from the k-points and how they are summed.", "In meV per magnetic atom, the energy along c less that along a is made of +0.285 from spin–orbit coupling in second variation with smearing, +0.022 from removing the smearing and +0.007 from the dipolar fields between the atoms (without a sample's shape). Half the change in each element's spin–orbit energy is Sc −0.003, Fe +0.094, Rh +0.221, Sb −0.040. That splits what two elements cause together equally between them, and would add up to the first part if second order were exact.", "Orbital moments are means over a site's atoms, projected on orthogonalised (Löwdin) atomic orbitals, in second variation, and positive where parallel to the atom's spin.", "The dipolar part is summed over the spin density of the run without spin–orbit coupling. It leaves out each atom's field on itself, taking an atom to be all the points that lie nearest to it.", "In its projected form, r²SCAN sees the spin density only along the direction that is being tested, so a tilt of the spins away from that direction has no exchange field. Symmetry lets the spins cant when they lie along some of these directions. The projected form leaves out the energy of that canting, which can exceed the whole anisotropy, and reverse its sign.", "The finest k-mesh has 5,832 points. The directions' energies are summed on it by tetrahedra, which have no smearing but converge more slowly with the k-mesh. The density, the spin and orbital moments and the elements' shares have a Gaussian smearing of 0.1 eV. The PAW data and the cutoff, of 561 eV, are the defaults of the DFT code."]}, "run_times": {"this_property": ["r²SCAN single point (12 atoms, 216 k-points, spin-polarised): 2.0 min on 8 vCPUs (Intel Xeon).", "NumPy and SciPy, dipolar sum over the spin density: 11 s on 8 vCPUs (Intel Xeon).", "r²SCAN single point with force-theorem magnetic anisotropy, continued from the converged state, 2 runs (12 atoms, 216 k-points, spin-polarised): 16 min (1,728-point k-mesh for the non-self-consistent bands) and 35 min (5,832-point k-mesh for the non-self-consistent bands) on 8 vCPUs (Intel Xeon).", "Together these used 7.1 vCPU-hours."]}}